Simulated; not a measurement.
{"formula": "CaZn2TcN4", "space_group": "Pmn2_1", "property": "magnetic ground state among collinear orders", "method": {"name": "r²SCAN", "program": "dft", "known_error": "On insulators without a U in our tests, it told rightly whether a magnet has a net moment or is an antiferromagnet in 124 of 135, missed measured ordered moments by 0.4 μB on average, and gave an order to 9 of 22 that really have none. Its competing phases and elements may have used any of our builds. Put on one zero, their energies agreed within 0.13 meV per atom in nine of ten, but about one magnetic run in fifty ended in another state."}, "notes": ["The moments are spins alone, and a site's is that within a sphere whose radius is about 0.4 of its atom's shortest bond."], "caution": "Some of these results are doubtful; see the notes after them.", "structure": {"cell": {"a": 7.113, "b": 5.572, "c": 5.352}, "sites": [["Ca", "2a", 0, 0.1892, 0], ["Zn", "4b", 0.2473, 0.3196, 0.4845], ["Tc", "2a", 0, 0.8075, 0.4779], ["N", "2a", 0, 0.1367, 0.546], ["N", "2a", 0, 0.779, 0.1337], ["N", "4b", 0.2068, 0.6581, 0.6123]], "relaxed_in": "r²SCAN", "starting_structure": "a calculated one from the Alexandria database"}, "values": {"magnetic_order": "antiferromagnetic", "kind_of_order_is_decided_in_this_method": true, "net_moment_μB_per_formula_unit": 0.0, "site_moments_μB": {"Tc": [0.4, -0.4]}, "list_of_orders": [{"order": "the ground state's order (spins opposed in half of the Tc–Tc pairs at 4.94 Å, all at 5.35 Å, all at 5.58 Å, half at 5.62 Å and all at 7.10 Å)", "energy_meV_per_magnetic_atom": -21}, {"order": "spins opposed in half of the Tc–Tc pairs at 4.94 Å, all at 5.35 Å, none at 5.58 Å, half at 5.62 Å and all at 7.10 Å", "energy_meV_per_magnetic_atom": -19.4}, {"order": "spins opposed in half of the Tc–Tc pairs at 4.94 Å, all at 5.35 Å, all at 5.58 Å, half at 5.62 Å and none at 7.10 Å", "energy_meV_per_magnetic_atom": -15.1}, {"order": "spins opposed in half of the Tc–Tc pairs at 4.94 Å, all at 5.35 Å, none at 5.58 Å, half at 5.62 Å and none at 7.10 Å", "energy_meV_per_magnetic_atom": -13.2}, {"order": "parallel spins", "energy_meV_per_magnetic_atom": 0}, {"order": "spins opposed in all of the Tc–Tc pairs at 4.94 Å, none at 5.35 Å, all at 5.58 Å, none at 5.62 Å and none at 7.10 Å", "energy_meV_per_magnetic_atom": 0.9}]}, "ground_state": {"method": "r²SCAN", "program": "dft", "energy_above_hull_meV_per_atom": 0}, "notes_on_the_results": {"notes": ["By their coarse meshes of k-points, the list's energies can be several meV off.", "Spins are opposed in half of the Tc–Tc pairs at 4.94 Å and in all at 5.35 Å. The spins form (111) layers 1.3 to 2.1 Å apart, two up and two down.", "This is the lowest state found from 11 collinear starts. The list's distances and energies, per Tc, are from rougher runs with fewer k-points, on the structure relaxed from parallel spins. With the two compared states relaxed and with the full k-points, this state lies 22 meV per Tc below parallel spins. The list leaves out further states, from −6.5 up. In the list, the state at 0 is a metal.", "Without a U, the gap in r²SCAN of a compound with moments on an open d shell can be several times too narrow."]}}